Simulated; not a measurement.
{"formula": "Hf3Mo2Au", "space_group": "P4/mmm", "property": "relaxed structure and formation energy", "method": {"name": "r²SCAN", "program": "our DFT code", "known_error": "On alloys and other crystals with few anions or none in our tests, it missed measured formation enthalpies by 0.05 eV per atom and volumes by 1.5% on average. Its competing phases and elements may have used any of our builds. Put on one zero, their energies agreed within 0.13 meV per atom in nine of ten, but about one magnetic run in fifty ended in another state."}, "notes": ["A learned potential took the relaxation's first steps, and DFT finished it. No distortion of lower symmetry was looked for, except any that an order of spins or orbitals brings, so the crystal may be unstable against one.", "The values with spin–orbit coupling rest on a further run, with no atom moved. All the others leave it out. In our tests on six compounds, our DFT code and VASP differed by 0.01 eV per atom on average in the coupling's effect on the formation energy.", "The hull is built from a list of measured and predicted phases of these elements, in the same method. Most of those were relaxed by a learned potential and then loosely by DFT, which in a few left the potential's cell as it was.", "In our tests the cohesive energies of 22 transition metals missed by 0.4 eV per atom on average, and a compound carries its elements' errors in proportion.", "The states at the Fermi level are averaged over about 0.1 eV.", "A label such as Hf1 counts that element's sites, in the structure's order.", "The formation energy is relative to hcp Hf, bcc Mo and fcc Au.", "Our list of phases has no other structure of this formula, so none was compared."], "values": {"formation_energy_eV_per_atom": -0.244, "energy_above_hull_meV_per_atom": 70, "cohesive_energy_eV_per_atom": 5.87, "band_gap_eV": 0.0, "states_at_fermi_level_per_eV_per_atom": 0.84, "unenhanced_sommerfeld_coefficient_mJ_per_K2_per_mol_of_atoms": 1.98, "density_g_per_cm3": 13.8, "volume_Å3_per_atom": 18.54, "magnetic_order": "none", "formation_energy_with_spin_orbit_eV_per_atom": -0.258, "band_gap_with_spin_orbit_eV": 0.0, "states_at_fermi_level_with_spin_orbit_per_eV_per_atom": 0.86, "dimensions_of_bonding": 3, "is_polar": false, "nearest_neighbours_Å": {"Hf–Mo": 2.81, "Hf–Au": 2.96}, "neighbours": {"Hf1": "8 Mo at 2.91 Å and 6 Hf (2 at 3.17 and 4 at 3.36 Å)", "Hf2": "4 Mo at 2.81 Å, 4 Au at 2.96 Å and 6 Hf (1 at 3.17, 4 at 3.36 and 1 at 3.52 Å)", "Mo": "8 Hf (4 at 2.81 and 4 at 2.91 Å), 1 Au at 3.25 Å and 5 Mo (1 at 3.35 and 4 at 3.36 Å)", "Au": "8 Hf at 2.96 Å, 2 Mo at 3.25 Å and 4 Au at 3.36 Å"}, "lowest_mixture_of_other_formulas": [{"formula": "Hf2Au", "space_group": "I4/mmm", "share_of_atoms": 0.5, "formation_energy_eV_per_atom": -0.461, "structure_is_from": "the Materials Project"}, {"formula": "HfMo2", "space_group": "Fd-3m", "share_of_atoms": 0.5, "formation_energy_eV_per_atom": -0.166, "structure_is_from": "the Materials Project"}], "energy_above_that_mixture_meV_per_atom": 70}, "structure": {"cell": {"a": 3.361, "c": 9.851}, "sites": [["Hf", "1a", 0, 0, 0], ["Hf", "2g", 0, 0, 0.3214], ["Mo", "2h", 0.5, 0.5, 0.1699], ["Au", "1d", 0.5, 0.5, 0.5]], "relaxed_in": "r²SCAN", "before_relaxation": {"source": "a calculated one from the Alexandria database", "space_group": "P4/mmm", "cell": {"a": 3.376, "c": 9.875}, "sites": [["Hf", "1a", 0, 0, 0], ["Hf", "2g", 0, 0, 0.3214], ["Mo", "2h", 0.5, 0.5, 0.1694], ["Au", "1d", 0.5, 0.5, 0.5]]}}, "notes_on_the_results": {"notes": ["No lower state came from starting with parallel or opposed spins."]}, "run_times": {"relaxation_and_ground_state": ["The learned potential PET-MAD, first guess at the structure, which DFT may not use (6 atoms): 13 s on 4 vCPUs (AMD EPYC).", "Our DFT code, r²SCAN single point, 17 runs: from 10 s (6 atoms, 288 k-points, light settings) to 46 s (12 atoms, 144 k-points, spin-polarised, light settings) on 4 vCPUs (AMD EPYC), summing to 5.9 min.", "Our DFT code, r²SCAN relaxation (6 atoms, 324 k-points, 5 steps): 18 s on 4 vCPUs (AMD EPYC).", "Our DFT code, r²SCAN single point with band energies (6 atoms, 384 k-points, bands at 205 k-points): 18 s on 4 vCPUs (AMD EPYC).", "Our DFT code, r²SCAN single point with density of states (6 atoms, 144 k-points, 1,152-point k-mesh for the density of states): 16 s on 4 vCPUs (AMD EPYC).", "Our DFT code, r²SCAN+SOC single point with density of states (6 atoms, 144 k-points, 1,152-point k-mesh for the density of states): 15 s on 16 vCPUs (AMD EPYC).", "Together these used 32 vCPU-minutes."]}}